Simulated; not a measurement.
{"series": "Core levels of the products of the adsorption of NF3 on hydroxylated amorphous oxides", "what_changes": "the oxide", "about": "These values are gathered from the members' own records, and the series may have further members that aren't given here. A pair of members is compared in the methods that have both. The methods disagree on it if two put it in opposite orders, each by more than any stated margin, and it's otherwise too close to tell if one is within that margin. Signs are counted likewise. A percentage is null where the mean size is within the margin. Agreement between methods doesn't show that they're right.", "quantities": [{"quantity": "F 1s binding energy from the clean face's vacuum level, in eV", "methods_and_checks": ["Plane-wave PAW DFT in VASP 6.6.1, as the difference of total energies with and without a core hole, corrected on a surface for the hole's periodic images. Each functional takes the same structure, which r²SCAN+rVV10 in our DFT code relaxed, mostly from a learned potential's proposal. Each element's binding energies are tied to one measured line, so the functionals' agreement on their size shows little, and it's their changes between members that test them. The runs have a frozen core, and on our test molecules r²SCAN's 2p shifts of Al, Si, P and S were on average 6 to 7% larger than all-electron PySCF's, by up to 0.6 eV, and some metals' were off by as large a share or more. A small shift whose initial- and final-state parts nearly cancel can be off by a larger one. A member with unlike atoms of an element gives the sort that its note names. Unless the quantity names an element, that atom can be of another element from one member to the next, as the one that binds comes first. Outside metals each face has its own zero, its vacuum level, so a change of binding energy between faces includes that of their potentials, and spectra wouldn't show it as it stands. Members can differ in their site and coverage, and their own records have the known errors."], "members": [{"member": "amorphous SiO₂ with 4.1 OH per nm²", "note": "1s of F, bonded to Si of the surface; its sort is unchecked against measurements", "r²SCAN": 692.76, "HSE06": 692.73, "PBEsol": 692.68}, {"member": "amorphous InGaZnO₄ with 6.9 OH per nm²", "note": "1s of F, bonded to Zn and Ga of the surface; its sort is unchecked against measurements", "r²SCAN": 689.88, "HSE06": 689.83, "PBEsol": 689.8}], "agreement": {"margin": 0.1, "all methods": {"on_each_member's_sign": {"agree": 2, "disagree": 0}, "on_each_pair's_order": {"agree": 1, "disagree": 0}}, "HSE06 against r²SCAN": {"on_each_member's_sign": {"agree": 2, "disagree": 0}, "on_each_pair's_order": {"agree": 1, "disagree": 0}, "mean_difference": -0.04, "mean_absolute_difference_as_percent_of_the_mean_size": 0.0, "mean_absolute_difference_in_changes_between_members_as_percent_of_their_mean_size": 0.7}, "PBEsol against r²SCAN": {"on_each_member's_sign": {"agree": 2, "disagree": 0}, "on_each_pair's_order": {"agree": 1, "disagree": 0}, "mean_difference": -0.08, "mean_absolute_difference_as_percent_of_the_mean_size": 0.0, "mean_absolute_difference_in_changes_between_members_as_percent_of_their_mean_size": 0.0}}}, {"quantity": "shift from free NF3's F bonded to N, in eV", "methods_and_checks": ["Plane-wave PAW DFT in VASP 6.6.1, as the difference of total energies with and without a core hole, corrected on a surface for the hole's periodic images. Each functional takes the same structure, which r²SCAN+rVV10 in our DFT code relaxed, mostly from a learned potential's proposal. Each element's binding energies are tied to one measured line, so the functionals' agreement on their size shows little, and it's their changes between members that test them. The runs have a frozen core, and on our test molecules r²SCAN's 2p shifts of Al, Si, P and S were on average 6 to 7% larger than all-electron PySCF's, by up to 0.6 eV, and some metals' were off by as large a share or more. A small shift whose initial- and final-state parts nearly cancel can be off by a larger one. A member with unlike atoms of an element gives the sort that its note names. Unless the quantity names an element, that atom can be of another element from one member to the next, as the one that binds comes first. Outside metals each face has its own zero, its vacuum level, so a change of binding energy between faces includes that of their potentials, and spectra wouldn't show it as it stands. Members can differ in their site and coverage, and their own records have the known errors."], "members": [{"member": "amorphous SiO₂ with 4.1 OH per nm²", "note": "1s of F, bonded to Si of the surface; counted from free NF3's F bonded to N; its sort is unchecked against measurements", "r²SCAN": -2.03, "HSE06": -2.12, "PBEsol": -2.1}, {"member": "amorphous InGaZnO₄ with 6.9 OH per nm²", "note": "1s of F, bonded to Zn and Ga of the surface; counted from free NF3's F bonded to N; its sort is unchecked against measurements", "r²SCAN": -4.92, "HSE06": -5.02, "PBEsol": -4.97}], "agreement": {"margin": 0.1, "all methods": {"on_each_member's_sign": {"agree": 2, "disagree": 0}, "on_each_pair's_order": {"agree": 1, "disagree": 0}}, "HSE06 against r²SCAN": {"on_each_member's_sign": {"agree": 2, "disagree": 0}, "on_each_pair's_order": {"agree": 1, "disagree": 0}, "mean_difference": -0.095, "mean_absolute_difference_as_percent_of_the_mean_size": 2.7, "mean_absolute_difference_in_changes_between_members_as_percent_of_their_mean_size": 0.3}, "PBEsol against r²SCAN": {"on_each_member's_sign": {"agree": 2, "disagree": 0}, "on_each_pair's_order": {"agree": 1, "disagree": 0}, "mean_difference": -0.06, "mean_absolute_difference_as_percent_of_the_mean_size": 1.7, "mean_absolute_difference_in_changes_between_members_as_percent_of_their_mean_size": 0.7}}}]}